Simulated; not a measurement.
{"formula": "MgCr2O7", "space_group": "P2_1", "property": "Bader charges", "method": {"name": "r²SCAN, with Bader's analysis of the density", "program": "our DFT code", "known_error": "In our tests on over 100 crystals, our DFT code's and VASP's mean charges of an element differed by 0.01 e in the median, and by about 0.3 e at most, in perchlorates, where our DFT code's match a calculation with all the electrons."}, "notes": ["Sites are numbered by element in the order of the structure's list, and are given only where an element's atoms differ by 0.05 e or more.", "A Bader charge is not an oxidation state: in a salt it's usually smaller, and in an alloy it also counts how the atoms share the space.", "Our own script averages the atoms' charges, and gives any maximum of the density on a bond between two like atoms of a non-metal or metalloid to those atoms.", "The remaining notes are on the crystal's structure and ground state.", "In a chromate or an alkali metal's vanadate, the gap in r²SCAN can be too wide, as four were by 15 to 23% in our tests."], "caution": "The crystal's structure or ground state is in some doubt; see the notes after the results.", "values": {"mean_charges_e": {"Mg": 1.79, "Cr": 2.21, "O": -0.89}, "charges_of_unlike_sites_e": {"O1": -0.96, "O2": -0.94, "O3": -0.85, "O4": -0.93, "O5": -0.94, "O6": -0.95, "O7": -0.65}, "mean_basin_volumes_Å3": {"Mg": 4.9, "Cr": 7.3, "O": 16.8}}, "structure": {"cell": {"a": 6.669, "b": 6.744, "c": 6.56, "beta": 103.74}, "sites": [["Mg", "2a", 0.03, 0, 0.1471], ["Cr", "2a", 0.0828, 0.5017, 0.348], ["Cr", "2a", 0.4384, 0.5817, 0.7591], ["O", "2a", 0.0316, 0.6904, 0.1894], ["O", "2a", 0.0477, 0.3064, 0.1996], ["O", "2a", 0.0592, -0.0009, 0.4865], ["O", "2a", 0.2784, 0.498, 0.8899], ["O", "2a", 0.3334, 0.5097, 0.4933], ["O", "2a", 0.3317, 0.9881, 0.1596], ["O", "2a", 0.4433, 0.8135, 0.7668]], "relaxed_in": "r²SCAN", "starting_structure": "a calculated one from the Alexandria database"}, "ground_state": {"method": "r²SCAN", "program": "our DFT code", "energy_above_hull_meV_per_atom": 54, "magnetic_order": "none"}, "notes_on_the_results": {"notes": ["The basins leave out 4% of the cell, where the density is under 0.001 electrons per bohr³.", "The remaining notes are on the crystal's structure and ground state.", "The crystal's relaxation moved far from the starting structure.", "The crystal lies 54 meV per atom above another structure of this formula, one from our own calculations in space group R-3."]}, "run_times": {"this_property": ["Our DFT code, r²SCAN single point with Bader charges (20 atoms, 144 k-points): 22 s on 16 vCPUs (AMD EPYC)."]}}